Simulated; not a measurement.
{"formula": "La2Ni4Al5", "space_group": "Fmmm", "property": "optical response and colour of a metal", "method": {"name": "r²SCAN", "program": "dft", "known_error": "In our tests on 21 metals, its reflectance near 633 nm missed the measured one by 4 percentage points in the median, but by 19 to 28 in copper, TiN and AuAl₂, and in an earlier test by 38 in VN."}, "notes": ["The spectrum is that of independent particles, without local fields or spin–orbit coupling. The free electrons' damping isn't calculated, but taken as 0.1 eV. The transitions between bands are smeared by 0.1 eV, and their lifetimes, which would smooth peaks and dips, are left out.", "A reflectance is a flat surface's at normal incidence, and the colour is that of its mirror reflection in daylight. They and ε are means over polarisations. The film is free-standing and has that mean ε, and the sunlight is AM1.5G. The sphere is far smaller than the wavelength, and a value for a range is a mean over photon energy. The dip is the lowest clear local minimum from 390 to 750 nm, and its place is only rough.", "r²SCAN misplaces the f levels of La, so the transitions from or to them are unreliable.", "The lowest plasmon is taken as the first energy at which ε₁ rises through zero with an ε₂ under 2, or under 5 if that zero is sharp. The strongest peak of energy loss can lie far higher. Over 8 eV ε₁ often grazes zero, so the plasmon can be many eV wide, and another zero could have counted. Its energy hasn't been tested against measurement."], "values": {"unscreened_plasma_energy_of_free_electrons_eV": 3.43, "least_unscreened_plasma_energy_over_polarisations_eV": 3.1, "polarisation_of_plasmon_and_onset": "along a", "lowest_plasmon_eV": 14.25, "interband_onset_eV": null, "reflectance_percent": {"450 nm": 50, "550 nm": 53, "633 nm": 50, "650 nm": 49}, "permittivity_at_633_nm": {"ε1": 3.0, "ε2": 19}, "dip_in_reflectance": {"wavelength_nm": 670, "reflectance_percent": 49}, "interband_ε2": {"0.5 eV": 77, "0.75 eV": 39, "1 eV": 24, "1.25 eV": 21, "1.5 eV": 19, "2 eV": 20, "3 eV": 13, "5 eV": 8.4}, "colour_CIELAB": {"L*": 77, "a*": -1, "b*": 2, "C*": 2}, "sunlight_absorbed_by_an_opaque_piece_percent": 44, "daylight_through_a_10_nm_film_percent": 25, "width_of_hyperbolic_range_eV": 0.0, "absorption_of_a_small_sphere_in_water_um2_per_um3": {"400 to 700 nm": 16, "700 to 1350 nm": 6.9}, "mean_interband_ε2_from_800_to_2500_nm": 32}, "structure": {"cell": {"a": 5.361, "b": 9.505, "c": 15.101}, "sites": [["La", "8i", 0, 0, 0.3629], ["Ni", "16m", 0, 0.1544, 0.1304], ["Al", "4a", 0, 0, 0], ["Al", "8e", 0.25, 0.25, 0], ["Al", "8f", 0.25, 0.25, 0.25]], "relaxed_in": "r²SCAN", "starting_structure": "a calculated one from the Alexandria database"}, "ground_state": {"method": "r²SCAN", "program": "dft", "energy_above_hull_meV_per_atom": 97, "magnetic_order": "none"}, "notes_on_the_results": {"notes": ["The free electrons' plasma energy is 3.43 eV (3.7 along a, 3.5 along b and 3.1 along c). The plasmon is given for light polarised along a, where the crystal conducts best. That polarisation's ε₁ first rises through zero at 1.17 eV, but with an ε₂ of 24 that is too damped to count as a plasmon. The lowest zero that is sharp, or has little loss, is the plasmon at 14.25 eV.", "For light polarised along a, the ε₂ of the transitions between bands is already over 1 at 0.3 eV, the lowest energy that is looked at, so no onset is given. A clear window, in which it stays under 1 just above the plasmon, is looked for only where the plasmon lies under 5 eV.", "At 633 nm, by axis, ε is 2.4 + 25i along a, 4.9 + 14i along b and 1.6 + 19i along c. Depending on the polarisation, it reflects 55% along a, 43% along b and 52% along c, a contrast of 12 points.", "The absorption of a small sphere of it in water has no strong, clear peak between 0.5 and 5 eV, but rises to 63 μm² per μm³ by 5 eV. The sphere's plasmon needs ε₁ near −3.5 and a small ε₂.", "From 2.07 eV to 3.16 eV, ε₁ is negative for one polarisation and positive for another, and that is the widest of several such stretches. But to count as hyperbolic it has to be larger in size than ε₂ in both, and no such range is 0.05 eV wide. Within that stretch it comes nearest at 2.89 eV, where ε is −2.2 + 13i along a, 2.8 + 13i along b and −3.0 + 14i along c."]}, "run_times": {"this_property": ["r²SCAN single point with independent-particle optics (11 atoms, 324 k-points, 158 bands, k·p interpolation between the k-points): 3.1 min on 4 vCPUs (AMD EPYC)."]}}